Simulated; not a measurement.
{"formula": "TiBr2", "space_group": "P-3m1", "property": "relaxed structure and ground state", "method": {"name": "HSEsol", "program": "dft", "in_general": "The crystal is relaxed with density functional theory in a plane-wave PAW code, using HSEsol, a hybrid of PBEsol with a quarter of exact exchange at short range, with spin. DFT starts from a learned potential's guess (PET-MAD or PET-OMat) where that lies near the starting structure, and from the starting structure too where the guess goes far. A few collinear magnetic orders are tried wherever a moment survives, and the relaxation keeps the starting symmetry unless such an order lowers it. All this is at 0 K, for perfectly ordered crystals, without zero-point energy, spin–orbit coupling, a Hubbard U or long-range dispersion forces. Here r²SCAN relaxes each crystal first and searches its magnetic orders. HSEsol then relaxes it again on a coarser k-mesh, and its energy is corrected to the usual mesh by the change that r²SCAN shows between the two. In HSE06, where we tested it, that leaves an error of about 2 meV per atom in an insulator, and up to 20 in a metal. Where both functionals give a crystal no moments and a gap of over 0.15 eV, and r²SCAN shows that the coarser mesh displaces its structure, that is corrected in the same way.", "caveats": ["HSEsol keeps HSE06's screening length, which HSE06's authors chose partly by its agreement with 13 solids' measured band gaps, and this crystal may have been among them."]}, "values": {"volume_Å3_per_atom": 27.51, "density_g_per_cm3": 4.18, "formation_energy_eV_per_atom": -1.47, "band_gap_eV": 2.29, "least_direct_gap_eV": 2.52, "magnetic_order": "antiferromagnetic", "net_spin_moment_μB_per_formula_unit": 0.0, "largest_atomic_spin_moment_μB": 1.55}, "structure": {"cell": {"a": 3.806, "c": 6.578}, "sites": [["Ti", "1a", 0, 0, 0], ["Br", "2d", "1/3", "2/3", 0.2296]], "relaxed_in": "HSEsol", "starting_structure": "a calculated one from the Materials Project", "before_relaxation": {"space_group": "P-3m1", "cell": {"a": 3.881, "c": 6.424}, "sites": [["Ti", "1a", 0, 0, 0], ["Br", "2d", "1/3", "2/3", 0.2349]]}}, "measured": ["Measured at an unlisted temperature: a = 3.629 Å and c = 6.492 Å (Ehrlich et al., Zeitschrift für anorganische und allgemeine Chemie 312, 80, 1961; COD 1535971). The relaxed volume is 11.4% larger. Only the cell is compared, since that entry's coordinates are uncertain."], "notes_on_the_results": {"notes": ["Relaxed TiBr₂: space group P-3m1, 3 atoms in the primitive cell, 27.51 Å³ per atom, 4.18 g/cm³", "Neighbours: Ti has 6 Br at 2.67 Å [TiBr₆ octahedron]. Br has 3 Ti at 2.67 Å. The shortest Ti–Ti distance is 3.81 Å.", "The strongest bonds, judged by their lengths, form layers, and the shortest contact between those is Br–Br at 4.18 Å.", "DFT ends in this structure both from the starting structure and from a learned potential's guess.", "Formation energy: −1.470 eV per atom, from ω-Ti (space group P6/mmm, ferrimagnetic in the lowest state that our search found in HSEsol, unlike the real metal; HSEsol puts this form 27 meV per atom lower than hcp Ti) and solid Br₂ (space group Cmce).", "Magnetism: undecided, since the states that were compared may fill their orbitals differently. The results here are for the one that ends lowest, which is antiferromagnetic, with no net moment. That doubt is from r²SCAN's search. Spins are opposed in 2/3 of the Ti–Ti pairs at 3.81 Å. The spins form alternating (011) layers, 2.9 Å apart. The moments within atomic spheres, whose radii are about 0.4 of each atom's shortest bond and so grow with it, are Ti ±1.55 μB. r²SCAN searched the magnetic orders from seven collinear starts, and its best with opposed spins was then relaxed in HSEsol, as were parallel spins. In HSEsol it lies 38 meV per Ti below them.", "This order strains the crystal by up to 0.6%, which is averaged out in the structure above.", "r²SCAN had relaxed the crystal to 27.67 Å³ per atom.", "Band gap (HSEsol): 2.29 eV, indirect. The least direct gap is 2.52 eV. That is in the zone of the magnetic cell, which is twice as large as the crystal's primitive cell and folds its bands. On this structure r²SCAN's gap is 0.82 eV, and its least direct gap is 0.99 eV."]}, "run_times": {"this_calculation": ["r²SCAN single point, 17 runs: from 3 s (3 atoms, 196 k-points, light settings) to 14 s (12 atoms, 48 k-points, spin-polarised, light settings) on 4 vCPUs, summing to 1.7 min.", "r²SCAN relaxation, 4 runs (3 atoms, spin-polarised): from 4 s (144 k-points, 2 steps) to 13 s (576 k-points, 9 steps) on 4 vCPUs (AMD EPYC), summing to 27 s.", "r²SCAN relaxation, 2 runs (6 atoms, spin-polarised): 6 s (240 k-points, 2 steps) and 8 s (135 k-points, 6 steps) on 16 vCPUs.", "HSEsol single point, 4 runs (spin-polarised): from 24 s (3 atoms, 144 k-points) to 98 s (6 atoms, 72 k-points) on 16 vCPUs, summing to 4.0 min.", "PBEsol+U single point, 4 runs (spin-polarised): from 2 s to 3 s (both of those: 3 atoms, 36 k-points) on 4 vCPUs (AMD EPYC), summing to 11 s.", "PBEsol+U search for the lowest filling of the orbitals, 2 runs (spin-polarised, light settings): 2 s (3 atoms, 36 k-points) and 5 s (6 atoms, 16 k-points) on 4 vCPUs (AMD EPYC).", "HSEsol relaxation, 2 runs (spin-polarised): 3.8 min (3 atoms, 144 k-points, 8 steps) and 7.1 min (6 atoms, 72 k-points, 6 steps) on 16 vCPUs.", "r²SCAN single point with band energies, 2 runs (6 atoms, 240 k-points, spin-polarised): 11 s (bands at 35 k-points) and 20 s (bands at 205 k-points) on 16 vCPUs (Intel Xeon).", "HSEsol single point with band energies (6 atoms, 48 k-points, bands at 4 k-points, spin-polarised): 94 s on 16 vCPUs (AMD EPYC).", "Together these used 4.8 vCPU-hours."]}}